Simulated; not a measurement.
{"formula": "TlTbS2", "space_group": "R-3m", "property": "electronic permittivity and Born charges", "method": {"name": "HSE06 perturbation theory, with the ions held, on the structure from r²SCAN+rVV10", "program": "our DFT code", "known_error": "In our tests of HSE06 on 19 crystals without moments, the electronic permittivity was typically 2% from the measured one, and at worst 35% too low, but no tested crystal had 4f in the core."}, "notes": ["The indices and the reflectance, at normal incidence, hold well below the gap and above the vibrations, and the polarisability is by Clausius and Mossotti's relation. A single permittivity is a mean over directions, and the single index and the reflectance follow from the mean electronic permittivity. The principal indices are listed lowest first, and the birefringence is their spread.", "Tensors have x along a and y in the plane of a and b, and a Born tensor is that of the atom at its site's listed position, with a row for each direction of the field.", "The structure's stability wasn't tested in HSE06.", "The values leave out spin–orbit coupling.", "The remaining notes are on the crystal's structure and ground state.", "Tb is calculated as trivalent, with its 4f electrons held in the core, so their moment and levels are left out. Its PAW file is pslibrary's, regenerated with an added f projector that was set by agreement with VASP.", "The gap in r²SCAN+rVV10 is typically 20 to 30% too narrow, by our tests.", "With spin–orbit coupling a gap in r²SCAN+rVV10 is usually too narrow, so it needn't be nearer the real one than the gap without.", "The ground state's values with spin–orbit coupling are our DFT code's without it, plus the changes that VASP finds in r²SCAN, since our DFT code can't add it with our PAW files that hold 4f electrons in the core."], "caution": "Some of these results are doubtful; see the notes after them.", "values": {"electronic_permittivity": 6.41, "refractive_index": 2.53, "principal_refractive_indices": [2.494, 2.494, 2.603], "birefringence": 0.109, "reflectance_below_the_gap": 0.188, "electronic_polarisability_Å3_per_formula_unit": 15.9, "electronic_permittivity_tensor": [[6.22, 0, 0], [0, 6.22, 0], [0, 0, 6.78]], "born_charges_e": [{"site": "Tl", "mean": 2.13, "tensor": [[1.66, 0, 0], [0, 1.66, 0], [0, 0, 3.07]]}, {"site": "Tb", "mean": 3.77, "tensor": [[4.19, 0, 0], [0, 4.19, 0], [0, 0, 2.92]]}, {"site": "S", "mean": -2.95, "tensor": [[-2.93, 0, 0], [0, -2.93, 0], [0, 0, -3.0]]}]}, "structure": {"cell": {"a": 4.006, "c": 22.365}, "sites": [["Tl", "3a", 0, 0, 0], ["Tb", "3b", 0, 0, 0.5], ["S", "6c", 0, 0, 0.2337]], "relaxed_in": "r²SCAN+rVV10", "starting_structure": "a calculated one from the Materials Project"}, "ground_state": {"method": "r²SCAN+rVV10", "program": "our DFT code", "energy_above_hull_meV_per_atom": 0, "magnetic_order_without_4f_moments": "none"}, "notes_on_the_results": {"notes": ["The field's k-mesh was a little too coarse. So HSE06's response is corrected by two thirds of the change that r²SCAN shows from that mesh to a converged one, since HSE06's electronic permittivity changed by about that share in our tests. Uncorrected, the mean electronic permittivity is 6.20.", "The remaining notes are on the crystal's structure and ground state.", "The ground state's band edges weren't searched for again with spin–orbit coupling, so its gap with that may be too wide."]}, "run_times": {"this_property": ["Our DFT code, HSE06 single point (4 atoms, 49 k-points): 23 s on 16 vCPUs (AMD EPYC).", "Our DFT code, HSE06 DFPT permittivity and Born charges with their ground state (4 atoms, 49 k-points): 86 s on 16 vCPUs (AMD EPYC).", "Our DFT code, r²SCAN DFPT permittivity and Born charges with their ground state, 2 runs (4 atoms): 45 s (49 k-points) and 3.1 min (196 k-points, 256-point k-mesh for the field's response in a reduced basis, 1,920-point k-mesh for the sum of the electric susceptibility) on 4 vCPUs.", "Together these used 44 vCPU-minutes."]}}